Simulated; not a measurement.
{"formula": "PbSbSe2F", "space_group": "P4/nmm", "property": "relaxed structure and formation energy", "method": {"name": "r²SCAN+rVV10", "program": "dft", "known_error": "On layered crystals in our tests, it missed measured formation enthalpies by 0.08 eV per atom and volumes by 1.9% on average. Its competing phases and elements may have used any of our builds. Put on one zero, their energies agreed within 0.13 meV per atom in nine of ten, but about one magnetic run in fifty ended in another state."}, "notes": ["A learned potential took the relaxation's first steps, and DFT finished it. No distortion of lower symmetry was looked for, except any that an order of spins or orbitals brings, so the crystal may be unstable against one.", "The values with spin–orbit coupling rest on a further run, with no atom moved. All the others leave it out. In our tests on four compounds of Pb, formation energies lay 0.12 eV per atom below measured enthalpies on average without the coupling, and 0.03 below with it.", "The hull is built from a list of measured and predicted phases of these elements, in the same method. Most of those were relaxed by a learned potential and then loosely by DFT, which in a few left the potential's cell as it was.", "Without spin–orbit coupling, which lowers free atoms of Tl, Pb, Bi and Po, the cohesive energy is too high.", "A label such as Se1 counts that element's sites, in the structure's order.", "The formation energy is relative to fcc Pb, rhombohedral Sb, trigonal Se and F₂ molecules.", "Our list of phases has no other structure of this formula, so none was compared.", "Its two gaps alone don't show whether spin–orbit coupling has inverted the bands.", "Without spin–orbit coupling, the gap in r²SCAN+rVV10 of a compound of Pb, Bi or Po can be far wider than the real one, as it is in PbTe and Bi₂Te₃.", "With spin–orbit coupling a gap in r²SCAN+rVV10 is usually too narrow, unless the bands are inverted, so it needn't be nearer the real one than the gap without."], "caution": "Some of these results are doubtful; see the notes after them.", "values": {"formation_energy_eV_per_atom": -1.049, "energy_above_hull_meV_per_atom": 6, "cohesive_energy_eV_per_atom": 3.49, "band_gap_eV": 0.26, "gap_is_direct": true, "least_direct_gap_eV": 0.26, "density_g_per_cm3": 7.08, "volume_Å3_per_atom": 23.73, "magnetic_order": "none", "formation_energy_with_spin_orbit_eV_per_atom": -0.984, "band_gap_with_spin_orbit_eV": 0.1, "least_direct_gap_with_spin_orbit_eV": 0.1, "dimensions_of_bonding": 2, "is_polar": false, "nearest_neighbours_Å": {"Sb–Se": 2.53, "Pb–F": 2.54}, "neighbours": {"Pb": "4 F at 2.54 Å and 4 Se at 3.13 Å", "Sb": "6 Se (1 at 2.53, 4 at 2.90 and 1 at 3.44 Å)", "Se1": "5 Sb (4 at 2.90 and 1 at 3.44 Å)", "Se2": "1 Sb at 2.53 Å and 4 Pb at 3.13 Å", "F": "4 Pb at 2.54 Å"}, "lowest_mixture_of_other_formulas": [{"formula": "Sb2Se3", "space_group": "Pnma", "share_of_atoms": 0.5, "formation_energy_eV_per_atom": -0.289, "structure_is_from": "the Materials Project"}, {"formula": "PbF2", "space_group": "Pnma", "share_of_atoms": 0.3, "formation_energy_eV_per_atom": -2.591, "structure_is_from": "the Materials Project"}, {"formula": "PbSe", "space_group": "Fm-3m", "share_of_atoms": 0.2, "formation_energy_eV_per_atom": -0.669, "structure_is_from": "the Materials Project"}], "energy_above_that_mixture_meV_per_atom": 6}, "structure": {"origin_choice": 2, "cell": {"a": 4.083, "c": 14.238}, "sites": [["Pb", "2c", 0.25, 0.25, 0.1066], ["Sb", "2c", 0.25, 0.25, 0.6307], ["Se", "2c", 0.25, 0.25, 0.3891], ["Se", "2c", 0.25, 0.25, 0.8086], ["F", "2a", 0.75, 0.25, 0]], "relaxed_in": "r²SCAN+rVV10", "before_relaxation": {"source": "a calculated one from the Alexandria database", "space_group": "P4/nmm", "origin_choice": 2, "cell": {"a": 4.118, "c": 14.63}, "sites": [["Pb", "2c", 0.25, 0.25, 0.1067], ["Sb", "2c", 0.25, 0.25, 0.6298], ["Se", "2c", 0.25, 0.25, 0.3931], ["Se", "2c", 0.25, 0.25, 0.8057], ["F", "2a", 0.75, 0.25, 0]]}}, "notes_on_the_results": {"notes": ["With a gap as narrow as this crystal's, r²SCAN+rVV10 can put the wrong valley lowest, as it does in Ge.", "Through its 4 Se and 4 F, Pb shares faces with 4 Pb, edges with 4 Pb, and corners with 4 Pb and 4 Sb. Through its 6 Se, Sb shares edges with 8 Sb, and corners with 4 Pb and 4 Sb (Sb–Se–Sb 169°).", "The strongest bonds, judged by their lengths, form layers, and the shortest contact between those is Sb–Se at 3.44 Å.", "No moments survive from a start with parallel spins.", "The band gap is direct, at a point near k = (0.48, 0, 0.5). Here k is in the reciprocal axes of the conventional cell."]}, "run_times": {"relaxation_and_ground_state": ["The learned potential PET-MAD, first guess at the structure, which DFT may not use (10 atoms): 17 s on 4 vCPUs (AMD EPYC).", "r²SCAN+rVV10 single point, 2 runs (10 atoms): 10 s (50 k-points) and 14 s (36 k-points, spin-polarised) on 4 vCPUs (Intel Xeon).", "r²SCAN+rVV10 relaxation (10 atoms, 72 k-points, 9 steps): 31 s on 4 vCPUs (Intel Xeon).", "r²SCAN+rVV10 relaxation (10 atoms, 243 k-points, 5 steps): 9 s on 16 vCPUs (Intel Xeon).", "r²SCAN+rVV10 single point with band energies, 3 runs (10 atoms, 128 k-points): from 9 s (bands at 75 k-points) to 13 s (bands at 80 k-points) on 16 vCPUs (Intel Xeon), summing to 32 s.", "r²SCAN+rVV10 single point with band energies, 3 runs (10 atoms, 128 k-points): from 15 s (bands at 32 k-points) to 18 s (bands at 17 k-points) on 4 vCPUs (Intel Xeon), summing to 50 s.", "r²SCAN+rVV10+SOC single point with band energies, 2 runs (10 atoms, 50 k-points): 11 s (bands at 11 k-points) and 42 s (with a search for the band edges over many further k-points) on 16 vCPUs (Intel Xeon).", "Together these used 33 vCPU-minutes."]}}